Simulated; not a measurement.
{"formula": "Sr2Pt3Zn4In", "space_group": "P-4m2", "property": "orbital make-up of the electronic states", "method": {"name": "r²SCAN, with Löwdin's projections of the states", "program": "our DFT code", "known_error": "In our tests on 61 crystals, our DFT code and VASP agreed within 0.05 eV on a centre and 1 point on a share nine times in ten, but another choice of orbitals often changes a share by 10 to 60% of itself, and typically moves a centre by 0.1 eV, or by 0.3 for an early metal's d and 0.7 for a metal's p."}, "notes": ["Our DFT code projects the states on free atoms' orbitals, made orthogonal by Löwdin's method, and our own script averages over energy, so counts and shares are approximate.", "A shell's centre is the mean energy of the middle 80% of its filled states, over all its element's atoms, and its marks are the means around their 10% and 90% points. Its count includes its share of the bonds, so a formally empty shell has one too.", "In our tests against measurement (in arXiv:1505.05245 and arXiv:2007.11150), r²SCAN put the d states of Zn and Cd 1.6 to 3.2 eV too high.", "Energies are from the Fermi level, and states are counted down to −12 eV, or −17 for Zn 3d, In 5s and In 5p. A shell may have gaps between its marks, so its centre is a mean and needn't be a level. Weight in a distant band can pull a mark far out, and the centre too.", "Densities of states are of both spins, and are converged to about 5%, except beside narrow peaks and in dips. Those at the Fermi level are averaged over about 0.1 eV, so beside a steep edge they take in its tail.", "The empty d shell of Sr is projected on for the shares, and not for the counts.", "The d shell of Sr is wide enough to take in part of the neighbours' states, so its weight at the Fermi level can be too high.", "These states are calculated without spin–orbit coupling, which would split In 5p and Pt 5d."], "caution": "Some of these results are doubtful; see the notes after them.", "structure": {"cell": {"a": 4.235, "c": 11.303}, "sites": [["Sr", "2g", 0, 0.5, 0.2619], ["Pt", "1a", 0, 0, 0], ["Pt", "2g", 0, 0.5, 0.6292], ["Zn", "1c", 0.5, 0.5, 0.5], ["Zn", "1d", 0, 0, 0.5], ["Zn", "2g", 0, 0.5, 0.8539], ["In", "1b", 0.5, 0.5, 0]], "relaxed_in": "r²SCAN", "starting_structure": "a calculated one from the Alexandria database"}, "values": {"filled_shells": {"Pt 5d": {"electrons_per_atom": 9.4, "centre_eV": -3.02, "lower_mark_eV": -4.7, "upper_mark_eV": -2.0}, "Zn 3d": {"electrons_per_atom": 10.0, "centre_eV": -7.33, "lower_mark_eV": -7.5, "upper_mark_eV": -6.9}, "In 5s": {"electrons_per_atom": 1.5, "centre_eV": -5.77, "lower_mark_eV": -8.5, "upper_mark_eV": -1.1}, "In 5p": {"electrons_per_atom": 2.8, "centre_eV": -2.98, "lower_mark_eV": -6.5, "upper_mark_eV": -0.3}}, "states_at_the_fermi_level_per_eV_per_atom": 0.39, "mean_states_per_eV_per_atom_in_ranges_from_the_fermi_level": {"−1.5 to 0 eV": 0.36, "−0.3 to 0 eV": 0.41, "0 to 0.3 eV": 0.36, "0 to 1.5 eV": 0.42}, "shares_at_the_fermi_level_percent": {"Sr 4d": 19, "In 5p": 19, "Pt 5d": 18, "In 5s": 2, "Zn 3d": 1, "the rest": 41}, "states_at_the_fermi_level_per_eV_per_atom_of_its_element": {"Sr 4d": 0.37, "Pt 5d": 0.23, "Zn 3d": 0.01, "In 5s": 0.089, "In 5p": 0.72}}, "ground_state": {"method": "r²SCAN", "program": "our DFT code", "energy_above_hull_meV_per_atom": 50, "magnetic_order": "none"}, "notes_on_the_results": {"notes": ["Within 1.5 eV of the Fermi level the density of states, per eV and atom and averaged over about 0.1 eV, is highest (0.49) at the lower end of that range. Within 1.5 eV of the Fermi level it is lowest (0.28) at −0.80 eV.", "The rest of the states lies in shells that aren't named, such as most elements' outer s, or in no orbital, as between the atoms. At the Fermi level it is so large that the named shells are a poor description. Most metals' empty p shells aren't projected on, so their neighbours' counts and shares take in part of that weight."]}, "run_times": {"this_property": ["Our DFT code, r²SCAN single point with density of states, 2 runs (10 atoms, 324 k-points, 1,536-point k-mesh for the density of states): 35 to 39 s each on 16 vCPUs (AMD EPYC).", "Of these, the runs added for the analysis of the shells (methods run: r²SCAN) used 9.3 vCPU-minutes.", "Of these, the runs added for the analysis of the Fermi level (methods run: r²SCAN) used 10 vCPU-minutes.", "A calculation may also rest on runs that weren't added for it."]}}